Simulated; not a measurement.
{"formula": "RbH", "space_group": "Fm-3m", "property": "relaxed structure and ground state", "method": {"name": "vdW-DF2", "program": "VASP 6.6.1", "in_general": "The crystal is relaxed with density functional theory in VASP, a plane-wave PAW code, using vdW-DF2, a nonlocal van der Waals functional, with spin. DFT starts from a learned potential's guess (PET-MAD or PET-OMat) where that lies near the starting structure, and from the starting structure too where the guess goes far. A few collinear magnetic orders are tried wherever a moment survives, and the relaxation keeps the starting symmetry unless such an order lowers it. All this is at 0 K, for perfectly ordered crystals, without zero-point energy, spin–orbit coupling or a Hubbard U. VASP gives the energies, forces and stresses, and our own optimiser moves the atoms and the cell, with the stress corrected for the finite cutoff."}, "structure": {"cell": {"a": 6.035}, "sites": [["Rb", "4a", 0, 0, 0], ["H", "4b", 0.5, 0.5, 0.5]], "relaxed_in": "vdW-DF2", "starting_structure": "a measured one, of the deuterated compound, from the Crystallography Open Database", "before_relaxation": {"space_group": "Fm-3m", "cell": {"a": 6.026}, "sites": [["Rb", "4a", 0, 0, 0], ["H", "4b", 0.5, 0.5, 0.5]]}}, "values": {"volume_Å3_per_atom": 27.47, "density_g_per_cm3": 2.61, "formation_energy_eV_per_atom": -0.323, "band_gap_eV": 2.94, "least_direct_gap_eV": 2.94, "magnetic_order": "none"}, "measured": ["Measured at 298 K: a = 6.026 Å (Fahlquist et al., Journal of the American Chemical Society, 2011; COD 4106785). That crystal had deuterium in place of hydrogen. The relaxed volume is 0.5% larger."], "notes_on_the_results": {"notes": ["Relaxed RbH: space group Fm-3m, 2 atoms in the primitive cell, 27.47 Å³ per atom, 2.61 g/cm³", "Neighbours: Rb has 6 H at 3.02 Å [RbH₆ octahedron]. H has 6 Rb at 3.02 Å.", "Formation energy: −0.323 eV per atom, from bcc Rb (space group Im-3m) and H₂ molecules.", "Magnetism: no moments survive from a start with parallel spins.", "Band gap (vdW-DF2): 2.94 eV, direct, at L."]}, "run_times": {"this_calculation": ["VASP, vdW-DF2 single point (2 atoms, 5×5×5 k-mesh, spin-polarised, light settings): 14 s on 16 vCPUs (AMD EPYC).", "The learned potential PET-OMat, finite-difference Hessian to precondition DFT's relaxation, 2 runs (2 atoms): 7 to 8 s each on 4 vCPUs (Intel Xeon).", "VASP, vdW-DF2 relaxation, 2 runs (2 atoms): 39 s (7×7×7 k-mesh, 3 steps) and 51 s (5×5×5 k-mesh, 4 steps) on 16 vCPUs (AMD EPYC).", "VASP, vdW-DF2 single point with band energies (2 atoms, 6×6×6 k-mesh, bands at 50 k-points): 20 s on 16 vCPUs (AMD EPYC).", "Together these used 34 vCPU-minutes."]}}